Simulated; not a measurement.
{"material": "amorphous SiO₂/largely crystalline HfO₂ with an oxide layer of W, at 10.9×10¹⁴ cations/cm²", "family": "thinner and thicker dipole layers between amorphous silica and largely crystalline hafnia", "design": {"dopant": "W", "codopant": null, "share": 50, "cations": 12}, "added_cations_1e14_per_cm2": {"W": 10.88}, "method": "Learned potentials made this structure. NEP89 quenched the two films, and PET-MAD relaxed them, and then, with every mass set to 25 u, melted the middle of the stack at 5000 K, held it at 3200 K for 4.5 ps, cooled it to 1400 K in 9 ps and then to 100 K, and relaxed it. r²SCAN at 500 eV (PAW, Γ point, dipole correction) then relaxed it for up to 12 steps, towards 0.12 eV/Å. Atoms tagged 0 stayed where the potentials put them, and those tagged 2 moved as one body. The undoped stacks' and crystalline oxides' values were calculated beforehand in the DFT code, with the same PAW files. A threshold shift is the vacuum step of a blank, which is the same stack with a layer of HfO₂, less this stack's. Each film's order is measured by the strongest Bragg peak of its outermost 12 cations, which is 1 in a perfect crystal. With only that many atoms, even a glass has a sizeable peak by chance. They are mostly atoms that are held during the melt, so either film can be less ordered nearer the layer. A cell counts only if a chain of bonds to oxygen joins the silica to the hafnia. By our own rule, a bond is within 1.25 times the sum of two covalent radii, or 3.1 Å for Ag, Cd, Hg, Tl, Pb, Bi and Po. This test wasn't applied to the blank's cells, or to those of the check against measurements. The blank's layer has as many cations as this one. What HSE06 adds to the blank is taken from a blank with eight.", "check_against_measurements": "At this dose the method failed its check. With La, Al and Y, mean shifts from the blank were 0.37 V off, where predicting no shift gives 0.29, though the three came out in the measured order. From the stack with no layer, which wasn't the check's zero, they were 0.20 V off. The measured values were interpolated or scaled from other doses, and the other elements and quantities are unchecked at this one. No measured shift was compared for W.", "limits": "There is no silicon channel, gate metal or fixed charge, and the layer was put at the interface by hand. The potentials have no explicit long-range electrostatics. PET-MAD's energies favour large dipoles more than r²SCAN's do, so it probably exaggerates differences between layers. The slab's free faces can set its gap. The melt's height is fixed by an assumed volume for each oxide, which the added thickness mostly repeats.", "zero_of_the_shifts": "The blank only adds HfO₂ to HfO₂, which should shift nothing, yet its vacuum step lies 0.41 ± 0.05 V from that of the stack with no layer, for an unknown cause. So the zero of these shifts is unsure by about that much, and those from the blank were mostly more negative than the measured ones. This layer's mean shift is negative from the blank and positive from the stack with no layer, so the calculation doesn't show which way it moves a threshold.", "threshold_shift_of_all_cells_V": {"mean": -0.392, "standard_error": 0.086, "cells": 108, "mean_from_the_stack_with_no_layer": 0.01}, "r2SCAN": {"vacuum_step_hafnia_less_silica_eV": -2.506, "slab_gap_eV": 2.181, "highest_filled_state_shares": {"O": 0.96, "Si": 0.02, "Hf": 0.0, "W": 0.02}, "lowest_empty_state_shares": {"O": 0.38, "Si": 0.0, "Hf": 0.04, "W": 0.58}, "threshold_shift_V": 0.524, "largest_force_left_eV_per_angstrom": 0.111, "dopants": {"W": {"effective_coordination_number": 4.38, "oxygen_bond_angstrom": 1.83, "share_of_its_oxygens_on_Si": 0.12, "share_of_its_oxygens_on_Hf": 0.49}}, "strongest_Bragg_peak_of_the_outermost": {"Hf": 1.0, "Si": 0.66}, "fewest_bonds_to_cut_to_part_the_films": 6, "Si_O_Si_bridges": 45, "oxygens_on_one_Si": 6, "O_O_bonds": 0}, "structure_from_the_learned_potentials": {"cell_angstrom": [10.5, 10.5, 33.0], "elements": "O O O O Si O Si O O O O O Si O O Si Si Si O Si Si O O O Si O Si O O Si O O O Si O O O O O Si Si O O Si O O O O O Si Si O O O O O O Si Si O Si O O O Si Si O O Si O O Si O O Hf Hf O O O O O O O O O Hf Hf O Hf O Hf Hf Hf Hf O O Hf O Hf O O O O O O O O Hf Hf O Hf Hf Hf O O O Hf O O O O O O Hf O Hf O O O O O O Hf Hf O O O Hf O O O O Hf Hf O O O O O O W O O O W W O O O O O O O W O W O W O W O W O O O O O O O W O O O O O W O O W W O O", "tags": "101100001101111010111001000011101101111100010001011101000000111001010010112112121122211212111222212212111212222211222221211211111212212111122212111111111111111111111111111111111111111111111111", "positions_angstrom": [[2.145, 7.11, 10.35], [8.443, 6.073, 7.854], [6.911, 5.726, 12.256], [5.545, 0.15, 11.97], [9.724, 2.888, 8.336], [2.887, 0.908, 8.04], [4.263, 3.494, 7.008], [10.034, 6.24, 5.845], [0.535, 8.952, 10.289], [2.356, 1.93, 10.429], [4.219, 4.968, 6.341], [9.854, 6.526, 10.254], [3.458, 1.802, 9.259], [4.91, 6.68, 10.486], [8.058, 7.658, 14.856], [7.697, 0.242, 5.866], [2.229, 1.898, 12.046], [8.454, 5.959, 6.221], [6.718, 2.138, 10.641], [3.012, 4.75, 12.224], [5.474, 6.475, 12.027], [3.634, 6.554, 8.203], [2.22, 6.694, 6.039], [0.706, 1.822, 12.664], [1.938, 1.7, 6.954], [7.77, 4.581, 5.631], [6.352, 8.117, 6.125], [4.83, 7.526, 5.981], [7.761, 4.598, 9.902], [6.018, 0.685, 10.547], [8.411, 3.474, 12.081], [3.028, 2.708, 6.252], [8.901, 8.761, 8.906], [8.985, 5.52, 9.28], [8.655, 2.882, 7.148], [9.066, 2.197, 9.668], [4.573, 9.653, 14.128], [4.316, 5.577, 12.75], [3.091, 3.175, 12.567], [8.009, 3.092, 10.566], [7.491, 9.409, 8.509], [9.236, 10.458, 5.422], [0.541, 7.594, 7.939], [0.633, 7.41, 10.861], [6.641, 9.567, 5.393], [3.904, 3.24, 8.6], [10.012, 4.357, 8.97], [6.852, 9.99, 9.86], [6.643, 8.289, 7.708], [3.457, 6.29, 9.828], [8.039, 4.791, 12.965], [5.708, 7.979, 12.551], [7.672, 0.173, 7.5], [0.449, 7.451, 12.455], [0.144, 10.117, 7.707], [0.609, 8.67, 5.538], [5.844, 3.1, 6.837], [0.024, 8.908, 8.787], [0.727, 7.261, 6.339], [7.322, 1.73, 5.313], [0.406, 6.181, 13.498], [1.638, 5.265, 12.938], [3.07, 4.872, 10.578], [1.306, 0.767, 5.782], [0.179, 10.134, 6.076], [5.762, 9.504, 13.066], [0.671, 2.4, 7.755], [9.45, 5.485, 13.306], [3.73, 6.478, 6.605], [7.495, 7.1, 5.579], [4.705, 0.929, 9.69], [7.357, 3.101, 6.22], [7.434, 9.963, 16.378], [10.336, 1.771, 24.025], [7.47, 7.024, 27.258], [1.128, 3.499, 23.6], [2.307, 0.491, 21.83], [8.618, 1.775, 27.686], [3.945, 0.075, 18.464], [8.944, 3.526, 25.873], [6.55, 9.834, 19.07], [10.449, 8.759, 24.023], [3.367, 5.271, 27.684], [0.97, 3.522, 25.681], [0.931, 8.774, 27.639], [1.17, 0.079, 23.534], [9.088, 1.785, 22.298], [8.619, 8.773, 27.687], [6.579, 3.485, 23.564], [6.218, 3.527, 25.674], [6.523, 7.054, 23.565], [3.778, 1.79, 22.475], [1.261, 7.029, 23.556], [7.47, 3.525, 27.26], [3.373, 8.778, 27.683], [6.177, 8.776, 27.628], [4.809, 8.777, 26.153], [10.312, 3.495, 22.089], [10.061, 8.775, 26.164], [3.372, 1.775, 27.682], [3.886, 1.862, 20.38], [3.689, 3.525, 25.866], [4.991, 5.488, 23.758], [0.968, 5.481, 20.081], [2.46, 8.87, 23.439], [3.694, 7.025, 25.873], [8.688, 5.452, 20.048], [4.809, 1.777, 26.153], [7.473, 0.024, 27.26], [0.928, 1.776, 27.641], [10.061, 1.776, 26.165], [2.223, 3.523, 27.263], [6.461, 10.491, 23.53], [2.36, 1.809, 23.93], [8.942, 7.028, 25.868], [6.173, 5.276, 27.63], [2.223, 7.025, 27.264], [6.22, 7.023, 25.672], [0.972, 7.028, 25.68], [7.597, 5.229, 23.832], [3.693, 0.028, 25.866], [5.007, 3.53, 22.308], [7.922, 6.983, 22.138], [2.227, 0.024, 27.265], [10.216, 0.007, 22.15], [9.092, 8.718, 22.311], [3.035, 6.876, 22.281], [7.718, 10.479, 21.77], [7.84, 3.552, 21.925], [0.925, 5.279, 27.632], [10.077, 3.565, 18.548], [8.615, 5.278, 27.683], [4.806, 5.274, 26.155], [8.084, 3.332, 19.233], [6.177, 1.778, 27.627], [5.058, 8.712, 24.017], [2.33, 5.204, 23.76], [9.057, 5.276, 22.289], [7.626, 1.715, 23.73], [8.946, 0.025, 25.874], [0.971, 0.024, 25.684], [6.22, 0.024, 25.674], [5.787, 0.404, 17.472], [10.057, 5.278, 26.159], [9.879, 10.131, 14.014], [8.96, 2.118, 15.452], [9.28, 10.274, 18.37], [4.862, 2.306, 17.858], [4.635, 4.988, 17.702], [0.564, 6.641, 15.035], [0.53, 7.461, 16.813], [7.306, 1.543, 18.522], [2.666, 0.516, 12.772], [10.426, 7.045, 22.099], [8.406, 9.314, 15.038], [1.096, 4.521, 18.665], [4.795, 9.275, 16.619], [7.336, 4.212, 14.34], [6.176, 3.829, 19.697], [7.349, 7.372, 18.408], [6.234, 1.752, 15.799], [8.917, 1.728, 20.269], [2.575, 3.538, 22.06], [2.909, 0.357, 19.878], [8.804, 8.635, 20.234], [8.886, 6.999, 19.012], [2.009, 9.355, 14.517], [3.717, 5.008, 22.303], [1.44, 5.656, 17.327], [1.078, 0.398, 13.967], [5.148, 1.707, 24.028], [3.98, 8.627, 22.226], [9.458, 6.244, 17.424], [3.937, 7.105, 15.0], [5.377, 7.574, 21.852], [7.641, 8.837, 23.804], [3.27, 9.029, 20.602], [4.843, 10.394, 22.211], [1.389, 0.728, 19.227], [4.55, 3.744, 18.846], [7.221, 9.865, 13.684], [10.326, 5.285, 24.0], [2.172, 8.218, 16.781], [4.014, 5.147, 20.571], [2.578, 3.514, 18.889], [8.148, 0.023, 19.591], [9.993, 8.784, 16.173], [7.659, 3.858, 17.28], [7.522, 2.986, 15.713], [3.585, 8.704, 15.415], [0.154, 7.904, 18.587], [1.316, 1.348, 15.35]]}, "structure_after_r2SCAN": {"cell_angstrom": [10.5, 10.5, 33.0], "elements": "O O O O Si O Si O O O O O Si O O Si Si Si O Si Si O O O Si O Si O O Si O O O Si O O O O O Si Si O O Si O O O O O Si Si O O O O O O Si Si O Si O O O Si Si O O Si O O Si O O Hf Hf O O O O O O O O O Hf Hf O Hf O Hf Hf Hf Hf O O Hf O Hf O O O O O O O O Hf Hf O Hf Hf Hf O O O Hf O O O O O O Hf O Hf O O O O O O Hf Hf O O O Hf O O O O Hf Hf O O O O O O W O O O W W O O O O O O O W O W O W O W O W O O O O O O O W O O O O O W O O W W O O", "tags": "101100001101111010111001000011101101111100010001011101000000111001010010112112121122211212111222212212111212222211222221211211111212212111122212111111111111111111111111111111111111111111111111", "positions_angstrom": [[2.183, 7.09, 10.366], [8.443, 6.073, 7.854], [6.971, 5.692, 12.303], [5.762, 0.205, 12.027], [9.724, 2.888, 8.336], [2.887, 0.908, 8.04], [4.263, 3.494, 7.008], [10.034, 6.24, 5.845], [0.558, 8.935, 10.288], [2.314, 1.963, 10.428], [4.219, 4.968, 6.341], [9.879, 6.527, 10.254], [3.434, 1.811, 9.269], [4.967, 6.679, 10.48], [8.302, 7.535, 14.79], [7.697, 0.242, 5.866], [2.321, 1.901, 12.048], [8.454, 5.959, 6.221], [6.688, 2.184, 10.538], [3.109, 4.735, 12.2], [5.557, 6.47, 12.012], [3.634, 6.554, 8.203], [2.22, 6.694, 6.039], [0.838, 1.81, 12.759], [1.938, 1.7, 6.954], [7.77, 4.581, 5.631], [6.352, 8.117, 6.125], [4.83, 7.526, 5.981], [7.777, 4.622, 9.921], [6.024, 0.715, 10.538], [8.384, 3.416, 12.091], [3.028, 2.708, 6.252], [8.899, 8.775, 8.937], [9.0, 5.531, 9.278], [8.655, 2.882, 7.148], [9.076, 2.206, 9.675], [4.768, 9.646, 14.109], [4.381, 5.6, 12.745], [3.226, 3.158, 12.544], [8.005, 3.104, 10.549], [7.491, 9.409, 8.509], [9.236, 10.458, 5.422], [0.541, 7.594, 7.939], [0.666, 7.395, 10.862], [6.641, 9.567, 5.393], [3.904, 3.24, 8.6], [10.012, 4.357, 8.97], [6.805, 10.0, 9.828], [6.643, 8.289, 7.708], [3.504, 6.295, 9.826], [8.102, 4.744, 12.987], [5.851, 7.985, 12.49], [7.672, 0.173, 7.5], [0.508, 7.403, 12.47], [0.144, 10.117, 7.707], [0.609, 8.67, 5.538], [5.844, 3.1, 6.837], [0.024, 8.908, 8.787], [0.727, 7.261, 6.339], [7.322, 1.73, 5.313], [0.49, 6.104, 13.478], [1.718, 5.205, 12.901], [3.154, 4.864, 10.562], [1.306, 0.767, 5.782], [0.179, 10.134, 6.076], [5.957, 9.493, 13.043], [0.671, 2.4, 7.755], [9.544, 5.398, 13.276], [3.73, 6.478, 6.605], [7.495, 7.1, 5.579], [4.623, 0.916, 9.818], [7.357, 3.101, 6.22], [7.691, 9.791, 16.405], [10.725, 1.606, 24.128], [7.88, 6.861, 27.369], [1.506, 3.333, 23.705], [2.676, 0.35, 21.945], [9.028, 1.612, 27.797], [4.478, -0.13, 18.742], [9.354, 3.363, 25.984], [7.025, 9.668, 19.086], [10.836, 8.594, 24.134], [3.778, 5.108, 27.794], [1.38, 3.359, 25.791], [1.341, 8.611, 27.75], [1.557, -0.082, 23.639], [9.462, 1.61, 22.398], [9.03, 8.61, 27.797], [6.978, 3.316, 23.673], [6.629, 3.364, 25.784], [6.926, 6.886, 23.66], [4.161, 1.642, 22.6], [1.64, 6.868, 23.664], [7.881, 3.362, 27.37], [3.784, 8.615, 27.793], [6.588, 8.613, 27.738], [5.22, 8.614, 26.264], [10.699, 3.327, 22.194], [10.472, 8.612, 26.275], [3.783, 1.612, 27.793], [4.246, 1.752, 20.521], [4.1, 3.362, 25.976], [5.382, 5.34, 23.888], [1.371, 5.327, 20.17], [2.847, 8.713, 23.565], [4.104, 6.862, 25.984], [9.1, 5.263, 20.166], [5.22, 1.614, 26.263], [7.883, -0.14, 27.37], [1.339, 1.613, 27.752], [10.471, 1.613, 26.276], [2.633, 3.36, 27.374], [6.865, 10.339, 23.625], [2.752, 1.643, 24.061], [9.353, 6.865, 25.979], [6.583, 5.113, 27.741], [2.633, 6.862, 27.374], [6.63, 6.86, 25.782], [1.382, 6.865, 25.79], [7.991, 5.069, 23.919], [4.103, -0.136, 25.977], [5.385, 3.382, 22.447], [8.313, 6.828, 22.218], [2.638, -0.139, 27.375], [10.605, -0.162, 22.262], [9.473, 8.56, 22.415], [3.413, 6.71, 22.422], [8.091, 10.339, 21.926], [8.224, 3.363, 22.04], [1.336, 5.116, 27.742], [10.469, 3.386, 18.677], [9.026, 5.114, 27.793], [5.217, 5.111, 26.266], [8.467, 3.148, 19.298], [6.587, 1.615, 27.737], [5.453, 8.541, 24.129], [2.716, 5.038, 23.893], [9.444, 5.106, 22.365], [8.031, 1.556, 23.87], [9.356, -0.138, 25.984], [1.382, -0.139, 25.794], [6.631, -0.139, 25.784], [6.167, 0.279, 17.551], [10.467, 5.115, 26.269], [10.075, 10.074, 14.047], [9.273, 2.14, 15.411], [9.694, 10.141, 18.333], [5.228, 2.152, 17.99], [5.089, 4.853, 17.845], [0.707, 6.486, 15.04], [0.753, 7.327, 16.803], [7.711, 1.397, 18.598], [2.809, 0.511, 12.739], [10.819, 6.888, 22.202], [8.627, 9.19, 15.01], [1.465, 4.377, 18.745], [4.936, 9.379, 16.62], [7.488, 4.182, 14.419], [6.573, 3.63, 19.833], [7.564, 7.162, 18.768], [6.591, 1.665, 15.904], [9.328, 1.524, 20.36], [2.955, 3.381, 22.189], [3.322, 0.196, 20.026], [9.221, 8.544, 20.331], [9.183, 6.82, 19.108], [2.214, 9.285, 14.474], [4.095, 4.852, 22.435], [1.619, 5.52, 17.379], [1.277, 0.357, 13.989], [5.555, 1.548, 24.135], [4.375, 8.453, 22.362], [9.563, 6.161, 17.463], [4.262, 7.116, 15.034], [5.758, 7.379, 21.964], [8.032, 8.663, 23.916], [3.637, 8.845, 20.762], [5.212, 10.235, 22.331], [1.852, 0.526, 19.246], [4.948, 3.6, 18.973], [7.421, 9.775, 13.702], [10.716, 5.124, 24.103], [2.378, 8.091, 16.73], [4.385, 4.98, 20.704], [2.974, 3.397, 18.914], [8.617, -0.159, 19.61], [10.21, 8.639, 16.175], [8.031, 3.732, 17.372], [7.818, 2.947, 15.761], [3.803, 8.704, 15.396], [0.431, 7.722, 18.599], [1.573, 1.248, 15.397]]}, "notes_on_the_results": {"note": "This is one small cell. Its step scatters from cell to cell by 0.6 to 1.2 V, depending on the layer, so only the mean of many is a prediction. A state's shares are as the DFT code divides it among the atoms, and another division would give other shares. In 25 of the 108 cells in the mean, cutting 3 bonds or fewer would part the two films. The other 83 have a mean shift of −0.36 ± 0.10 V."}, "run_times": ["melt and quench of 2 cells with the learned potential PET-MAD, 64 runs (192 atoms): 2,823 to 6,207 s each on 4 vCPUs (AMD EPYC, Intel Xeon).", "r²SCAN relaxation, 128 runs (192 atoms): 179 to 1,510 s each on 16 vCPUs (AMD EPYC, Intel Xeon).", "HSE06 single point, 4 runs (192 atoms): 663 to 1,367 s each on 16 vCPUs (AMD EPYC, Intel Xeon)."]}